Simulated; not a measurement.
{"formula": "Ta3Ni4", "space_group": "I4/mmm", "property": "optical response and colour of a metal", "method": {"name": "r²SCAN", "program": "dft", "known_error": "In our tests on 21 metals, its reflectance near 633 nm missed the measured one by 4 percentage points in the median, but by 19 to 28 in copper, TiN and AuAl₂, and in an earlier test by 38 in VN."}, "notes": ["The spectrum is that of independent particles, without local fields or spin–orbit coupling. The free electrons' damping isn't calculated, but taken as 0.1 eV. The transitions between bands are smeared by 0.1 eV, and their lifetimes, which would smooth peaks and dips, are left out.", "A reflectance is a flat surface's at normal incidence, and the colour is that of its mirror reflection in daylight. They and ε are means over polarisations. The film is free-standing and has that mean ε, and the sunlight is AM1.5G. The sphere is far smaller than the wavelength, and a value for a range is a mean over photon energy.", "The lowest plasmon is taken as the first energy at which ε₁ rises through zero with an ε₂ under 2, or under 5 if that zero is sharp. The strongest peak of energy loss can lie far higher. Over 8 eV ε₁ often grazes zero, so the plasmon can be many eV wide, and another zero could have counted. Its energy hasn't been tested against measurement."], "structure": {"cell": {"a": 3.142, "c": 19.391}, "sites": [["Ta", "2a", 0, 0, 0], ["Ta", "4e", 0, 0, 0.2976], ["Ni", "4e", 0, 0, 0.1355], ["Ni", "4e", 0, 0, 0.4329]], "relaxed_in": "r²SCAN", "starting_structure": "a calculated one from the Alexandria database"}, "values": {"unscreened_plasma_energy_of_free_electrons_eV": 4.05, "least_unscreened_plasma_energy_over_polarisations_eV": 2.64, "polarisation_of_plasmon_and_onset": "across c", "lowest_plasmon_eV": 16.9, "interband_onset_eV": null, "reflectance_percent": {"450 nm": 55, "550 nm": 57, "633 nm": 53, "650 nm": 53}, "permittivity_at_633_nm": {"ε1": 16, "ε2": 24}, "interband_ε2": {"0.5 eV": 27, "0.75 eV": 29, "1 eV": 25, "1.25 eV": 19, "1.5 eV": 20, "2 eV": 25, "3 eV": 25, "5 eV": 12}, "colour_CIELAB": {"L*": 79, "a*": -2, "b*": 0, "C*": 2}, "sunlight_absorbed_by_an_opaque_piece_percent": 45, "daylight_through_a_10_nm_film_percent": 14, "width_of_hyperbolic_range_eV": 0.0, "absorption_of_a_small_sphere_in_water_um2_per_um3": {"400 to 700 nm": 8.2, "700 to 1350 nm": 4.2}, "mean_interband_ε2_from_800_to_2500_nm": 24}, "ground_state": {"method": "r²SCAN", "program": "dft", "energy_above_hull_meV_per_atom": 30, "magnetic_order": "none"}, "notes_on_the_results": {"notes": ["The DFT code found the electrons' ground state again for the spectrum, with its own PAW datasets, at the structure that an earlier build had relaxed. The spectrum's ε₁ includes, at each photon energy, the part from the empty bands above those that are summed, and from the atoms' cores where their datasets allow that.", "The free electrons' plasma energy is 4.05 eV (4.6 across c and 2.6 along c). The plasmon is given for light polarised across c, where the crystal conducts best. That polarisation's ε₁ first rises through zero at 1.06 eV, but with an ε₂ of 23 that is too damped to count as a plasmon. The lowest zero that is sharp, or has little loss, is the plasmon at 16.90 eV.", "Up to 8 eV, the mean ε₂ of the transitions between bands has a local peak of 29 at 2.3 eV. For light polarised across c, the ε₂ of the transitions between bands is already over 1 at 0.3 eV, the lowest energy that is looked at, so no onset is given. A clear window, in which it stays under 1 just above the plasmon, is looked for only where the plasmon lies under 5 eV.", "At 633 nm, depending on the polarisation, it reflects 54% across c and 51% along c, a contrast of 4 points by the unrounded values.", "The absorption of a small sphere of it in water has no strong, clear peak between 0.5 and 5 eV, but rises to 44 μm² per μm³ by 5 eV. The sphere's plasmon needs ε₁ near −3.5 and a small ε₂.", "From 0.53 eV to 1.06 eV, ε₁ is negative for one polarisation and positive for another, and that is the widest of several such stretches. But to count as hyperbolic it has to be larger in size than ε₂ in both, and no such range is 0.05 eV wide. Within that stretch it comes nearest at 0.65 eV, where ε is −13 + 36i across c and 11 + 29i along c."]}, "run_times": {"this_property": ["r²SCAN single point with independent-particle optics (7 atoms, 675 k-points, 67 empty bands, k·p interpolation between the k-points): 6.7 min on 16 vCPUs (Intel Xeon)."]}}